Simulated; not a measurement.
{"title": "Selective deposition: a molecule's loss from a full layer of OctPO₃H₂ [octylphosphonic acid] on bare W(110), by H₂O [water]", "notation": "A star marks what is bound to the surface. Where an atom or a bond is called the face's, it may be the layer's.", "scope": "Only a few sorts of loss were searched, and “the by-product” is whatever leaves the layer. The co-reactant has to react within the layer. Any that splits elsewhere on the metal and diffuses in is left out. No other isomer of what leaves was searched.", "series": [{"series": "Selective deposition: a molecule's loss from a layer of OctPO₃H₂ [octylphosphonic acid] on each surface, by H₂O [water]", "what_changes": "the surface"}, {"series": "Selective deposition: a molecule's loss from a layer of each inhibitor on bare W(110), by H₂O [water]", "what_changes": "the inhibitor"}, {"series": "Selective deposition: a molecule's loss from a layer of OctPO₃H₂ [octylphosphonic acid] on bare W(110), by each co-reactant", "what_changes": "the co-reactant"}], "method": {"slab": "The slab was cut from the bulk crystal, with 4 atomic layers. The lowest 2 are held at the bulk's places. Its pattern was then repeated in a wider cell. It carries a layer of PC₈H₁₈O₃ from OctPO₃H₂, held by O–W bonds (OctPO₃H₂ → PC₈H₁₈O₃* + ½ H₂), with 8 in the cell, or 5.4 per nm². Learned potentials proposed that packing, and it's full by our own criterion. For each sort of loss up to three molecules were tried, from the half that the potential finds better held (or the nearest pairs, for a disulfide), and the easiest is given. A weaker one may go sooner, and the last ones later. For this record DFT relaxed all but the 42 held atoms of the slab's 324 (W₈₄P₈C₆₄H₁₄₄O₂₄), in a periodic cell of 12.94 by 12.94 Å at 118° (1.48 nm²) that is 37.5 Å high.", "dft": "Plane-wave PAW DFT, with a cutoff of 540 eV (around which the plane waves fade out), a 2×2 mesh of k-points shifted from Γ by 0.5 and 0.5 of a step, Gaussian smearing of 0.2 eV and a dipole correction. Each gas is one molecule in a box, at the same cutoff. Structures were converged on r²SCAN+rVV10's own forces, to 0.03 eV/Å unless a doubt says otherwise, by our optimiser, in which a learned potential only chooses the next point. Each energy is then a single point with a search for lower electronic states, magnetic ones included. The values in optB88-vdW, rev-vdW-DF2 and RPBE are such single points on r²SCAN+rVV10's structures, and not those methods' own minima or saddles. RPBE has no dispersion term, so can put a state that dispersion binds, as it does a large adsorbed molecule, far too high.", "search_for_poses": "The bound state is the lowest unreacted one that the searches for reactions met, so only places near the reacting sites were tried.", "search_for_reactions": "The sorts of reaction were chosen by rule, from the molecule's groups and the face's sites. Each was searched with the potential PET-MAD (PET-MAD-S 1.6, learned from r²SCAN without spin), with D3(BJ) added, from many docked starts at a few sites of each kind, by climbing from half-made bonds and by driving them. DFT followed the likeliest paths of the likeliest sorts, going by their tops and by how firmly their products are held. A product is its own path's unless its outcome says otherwise, and a lower one may lie at another site. A saddle has a negative curvature in DFT, and was followed down on both sides. No barrier was searched for between the gas, the bound state and a path's own start. A lower path, or another reaction altogether, may exist.", "warnings": "The optimiser's points go through the program's interface for dynamics, which can warn of a trajectory's energy whenever the search jumps to an unrelated structure. A real change of electronic state at a given structure shows against its single point, and is then listed as a doubt.", "states": "All of these are r²SCAN+rVV10's, unless a key names another method. An atom's number is its place in the cell, and a bonded neighbour is any atom within about 1.3 times the sum of the covalent radii, which at a saddle can be a mere contact. Energies count from the surface before the step, with any arriving gas far away. An imaginary wavenumber is from DFT's curvature along a direction that the optimiser's model gave, so its size is a lower limit. Where a molecule has no bound empty level, its LUMO is a state of its box. A d band's centre is taken from 10 eV below the Fermi level to 5 eV above. The dipole is the whole cell's, and is positive where its positive end is on top. Lists of vibrations hold the other atoms still, and so can give a smaller imaginary one. Positions are those of the molecule and the atoms that hold it, with the vacuum along +z."}, "known_errors": ["This method's transition states missed our check against measurements: r²SCAN+rVV10 put 18 of 19, mostly of small molecules on silicon and metals, lower against the gas than experiments do, and was off by 0.38 eV on average (76% of their mean size, or 3.7 decades in a rate at 250 °C), and rev-vdW-DF2 by 0.30 eV (59%). A second check judged r²SCAN+rVV10's mean errors by pass marks that we fixed beforehand. Its measurements are mostly of small molecules, and its desorptions mostly of weakly bound ones, near 200 K. The 55 free-energy barriers to desorption from metals were 22% off, mostly too high, which passes, but is no better than guessing one value for all (rev-vdW-DF2 was 30% off, mostly too low, and misses). Without Au and Ag r²SCAN+rVV10's error is 32%, which would miss. The 31 on bare oxides and graphite were 18% off, which passes (rev-vdW-DF2 was 29% off, and misses). The 20 prefactors of desorption were 1.5 decades off, mostly too high, which only just passes, but is no better than guessing one value for all. The 16 free-energy barriers to a first reaction on metals were 26% off, mostly too low, which misses (rev-vdW-DF2 was 26% off, mostly too low, and misses). The 14 free-energy barriers to a layer's decomposition on metals were 51% off, mostly too high, which misses, and is no better than guessing one value for all (rev-vdW-DF2 was 50% off, and misses). The worst was four times too high, in a perfect layer that left its fragments no free site, and 3 more layers gave no value. The 10 chances that a precursor reacts at a collision were 4.2 decades off, too high in 8, which misses, and is no better than guessing one value for all (rev-vdW-DF2 was 4.0 decades off, too high in 8, and misses). About half of those references are our estimates from the dose that saturates a face, whereas the calculation is for its best site. The 12 chances that H₂ or CH₄ reacts at a collision with a metal were 1.6 decades off, too high in 12, which passes (rev-vdW-DF2 was 1.0 decades off, too high in 10, and passes). The 43 full layers' densities were 27% off, which misses. On metals the outcome was right for 42 of 43 molecules that react on heating, and 18 of 27 that leave whole, which misses. Another 5 of its slowest cases hadn't ended. No rate was checked for a precursor of Mo, Ru or Hf, on a native oxide, or for any precursor on a layer.", "Outside the rates, energies are electronic ones, extrapolated to no smearing, with no zero-point, thermal or entropy terms and no spin–orbit coupling. They hold for this slab and coverage, and the slab's size wasn't varied for this case.", "The layer is one small, perfect patch, and its neighbours' rearranging adds noise to every energy. A molecule beside a gap, a step or an earlier loss may go much sooner. One that has made further bonds to the face or to its neighbours, which this layer leaves out, may go much later.", "These are calculated steps on ideal slabs, and no forecast of whether or where a film grows, even where the methods agree. A rule that we built on such steps called 22 of 50 published cases of selective deposition rightly (44%), where always saying “no selectivity” gets 25."], "doubts": ["Some of these results are doubtful; see the notes after them."], "binding": {"value": {"quantity": "adsorption energy, which is negative where it binds. With its sign turned it's the barrier to desorption, if none lies in the way of adsorption"}, "held_by": "1 bond between its O and the face's W, 1 hydrogen bond between its O and the face's H, 2 hydrogen bonds between its H and the face's O and 2 hydrogen bonds between its H and the face's P", "shortest_distances_Å": {"its O to the face's W": 2.23, "its O to the face's H": 1.43, "its H to the face's O": 1.45}, "its_most_stretched_bond": "O–H, by 6%", "states": {"the surface alone": {"bonded_neighbours_Å": {"W79": "10 W at 2.61 to 3.18", "H264": "O246 1.01"}, "bader_charges_e": {"W79": 0.01, "H264": 0.66}, "work_function_eV": 2.2, "d_band_centres_from_the_fermi_level_eV": {"W79": -0.33}, "dipole_e_Å": 2.34}, "the free molecule": {"bonded_neighbours_Å": {"O325": "H326 0.96, H327 0.96"}, "bader_charges_e": {"O325": -1.13}, "homo_lumo_gap_eV": {"r²SCAN+rVV10": 7.22}}, "the bound molecule": {"bonded_neighbours_Å": {"W79": "O325 2.23, 10 W at 2.65 to 3.21", "H264": "O246 1.02", "O325": "H326 1.00, H327 1.02, W79 2.23"}, "bader_charges_e": {"W79": 0.23, "H264": 0.66, "O325": -1.3, "sum over the atoms from the gas": 0.02}, "work_function_eV": 2.22, "dipole_e_Å": 2.32}}, "vibrations": {"method": "r²SCAN+rVV10, harmonic, with imaginary wavenumbers written as negative", "moving_atoms": "H3O3", "zero_point_energy_less_the_reactants_eV": 0.12, "wavenumbers_per_cm": [3105, 2760, 2481, 1509, 1335, 1211, 1006, 932, 896, 847, 652, 473, 446, 412, 353, 314, 289, 267]}, "positions_Å": "W79 7.18 8.71 12.62; O246 6.07 9.59 16.44; H264 6.56 8.99 15.77; O325 7.46 8.43 14.81; H326 7.56 7.45 14.94; H327 8.36 8.88 14.93"}, "reactions": [{"sort": "the group's replacement by the co-reactant", "equation": "C₈H₁₈O₃P* + H₂O → OctPO₃H₂ + OH* (path 1 of 2)", "reacting_bonds": {"bonds_to_form": ["H326–O155"], "bonds_to_break": ["O325–H326"], "pairs_that_the_search_drew_together": ["O325–W74"], "bonds_free_to_break_or_stay": ["O154–W70", "O155–W74", "O156–W69"]}, "outcome": "One saddle was found on the path. DFT relaxed another start at this site to a minimum with the by-product still adsorbed, and that gives the products on the surface. It's also the other path's product. This path wasn't joined to it.", "values": [{"quantity": "barrier, from the bound molecule to the highest saddle"}, {"quantity": "energy of the highest saddle, from the reactants apart", "eV": {"optB88-vdW": 0.23, "rev-vdW-DF2": 0.27, "RPBE": 0.71}}, {"quantity": "reaction energy with all the products on the surface, from the reactants apart", "eV": {"r²SCAN+rVV10": -0.08, "optB88-vdW": -0.05, "rev-vdW-DF2": -0.01, "RPBE": 0.33}, "agreement": "The slab's 3 methods with dispersion agree on the sign, and span 0.07 eV, about a value near zero. RPBE, without dispersion, has the opposite sign to r²SCAN+rVV10."}, {"quantity": "reaction energy with the by-product in the gas, from the reactants apart", "eV": {"r²SCAN+rVV10": 2.04, "optB88-vdW": 2.22, "rev-vdW-DF2": 1.77, "RPBE": -1.32}, "agreement": "The slab's 3 methods with dispersion agree on the sign, and span 0.45 eV, or 22% of r²SCAN+rVV10's value. RPBE, without dispersion, has the opposite sign to r²SCAN+rVV10."}, {"quantity": "desorption energy of the by-product, which includes the surface's relaxation afterwards, with no barrier searched for"}], "states": [{"state": "the path's start", "is": "a minimum", "energy_eV": -0.47, "lengths_Å": {"H326–O155": 1.59, "O325–H326": 1.0, "O325–W74": 3.28, "O154–W70": 2.14, "O155–W74": 2.29, "O156–W69": 2.29}, "bonded_neighbours_Å": {"W69": "O156 2.29, 10 W at 2.65 to 3.21", "W70": "O154 2.14, 10 W at 2.71 to 3.19", "W74": "O155 2.29, 10 W at 2.69 to 3.18", "O154": "P153 1.52, W70 2.14", "O155": "P153 1.53, W74 2.29", "O156": "H174 1.01, P153 1.60, W69 2.29", "O325": "H326 1.00, H327 1.02, W79 2.23", "H326": "O325 1.00"}, "bader_charges_e": {"W69": 0.16, "W70": 0.32, "W74": 0.23, "O154": -1.5, "O155": -1.5, "O156": -1.47, "O325": -1.3, "H326": 0.65, "sum over the atoms from the gas": 0.02}, "work_function_eV": 2.21, "dipole_e_Å": 2.33, "other_bonds_since_the_reactants": "W79–O325 formed"}, {"state": "the saddle", "is": "a saddle", "lengths_Å": {"H326–O155": 1.05, "O325–H326": 1.38, "O325–W74": 2.48, "O154–W70": 2.24, "O155–W74": 3.37, "O156–W69": 2.32}, "angles_deg": {"O325–H326–O155": 170, "W74–O155–H326": 47}, "imaginary_wavenumber_per_cm": 68, "bonded_neighbours_Å": {"W69": "O156 2.32, 10 W at 2.68 to 3.18", "W70": "O154 2.24, 10 W at 2.71 to 3.19", "W74": "O325 2.48, 10 W at 2.65 to 3.20", "O154": "P153 1.51, W70 2.24", "O155": "H326 1.05, P153 1.55", "O156": "H174 1.05, P153 1.58, W69 2.32", "O325": "H327 0.97, W79 2.17, W74 2.48", "H326": "O155 1.05"}, "bader_charges_e": {"W69": 0.19, "W70": 0.28, "W74": 0.1, "O154": -1.51, "O155": -1.49, "O156": -1.48, "O325": -1.28, "H326": 0.66}, "work_function_eV": 2.3, "dipole_e_Å": 2.26, "other_bonds_since_the_reactants": "W79–O325 formed, and W65–O275 parted"}, {"state": "the path's end", "is": "a minimum", "energy_eV": 0.07, "lengths_Å": {"H326–O155": 1.07, "O325–H326": 1.35, "O325–W74": 2.23, "O154–W70": 2.34, "O155–W74": 3.46, "O156–W69": 2.33}, "bonded_neighbours_Å": {"W69": "O156 2.33, 10 W at 2.69 to 3.17", "W70": "O154 2.34, 10 W at 2.71 to 3.17", "W74": "O325 2.23, 10 W at 2.65 to 3.19", "O154": "P153 1.52, W70 2.34", "O155": "H326 1.07, P153 1.55", "O156": "H174 1.06, P153 1.57, W69 2.33", "O325": "H327 0.98, W79 2.19, W74 2.23", "H326": "O155 1.07"}, "bader_charges_e": {"W69": 0.18, "W70": 0.22, "W74": 0.2, "O154": -1.52, "O155": -1.49, "O156": -1.48, "O325": -1.27, "H326": 0.66}, "work_function_eV": 2.27, "dipole_e_Å": 2.28, "other_bonds_since_the_reactants": "W79–O325 formed, and W65–O275 parted"}, {"state": "the surface after the step", "is": "a minimum", "lengths_Å": {"O325–W74": 2.25}, "bonded_neighbours_Å": {"W69": "10 W at 2.65 to 3.16", "W70": "10 W at 2.61 to 3.15", "W74": "O325 2.25, 10 W at 2.67 to 3.25", "O325": "H327 0.97, W79 2.21, W74 2.25"}, "bader_charges_e": {"W69": -0.02, "W70": -0.05, "W74": 0.23, "O325": -1.26}, "work_function_eV": 2.38, "dipole_e_Å": 2.19, "other_bonds_since_the_reactants": "W79–O325 formed"}, {"state": "the leaving gas", "is": "a molecule of PC₈H₁₉O₃", "lengths_Å": {"H326–O155": 0.96}, "bonded_neighbours_Å": {"O154": "P153 1.47", "O155": "H326 0.96, P153 1.60", "O156": "H174 0.96, P153 1.60", "H326": "O155 0.96"}, "bader_charges_e": {"O154": -1.54, "O155": -1.4, "O156": -1.39, "H326": 0.61}, "homo_lumo_gap_eV": {"r²SCAN+rVV10": 6.8}}, {"state": "the products together on the surface", "bonded_neighbours_Å": {"W69": "O156 2.33, 10 W at 2.69 to 3.17", "W70": "O154 2.33, 10 W at 2.71 to 3.17", "W74": "O325 2.23, 10 W at 2.65 to 3.19", "O154": "P153 1.53, W70 2.33", "O155": "H326 1.07, P153 1.54", "O156": "H174 1.06, P153 1.57, W69 2.33", "O325": "H327 0.98, W79 2.19, W74 2.23", "H326": "O155 1.07"}, "bader_charges_e": {"W69": 0.18, "W70": 0.22, "W74": 0.2, "O154": -1.52, "O155": -1.49, "O156": -1.48, "O325": -1.27, "H326": 0.66}, "work_function_eV": 2.3, "dipole_e_Å": 2.26}], "vibrations_at_its_top": {"method": "r²SCAN+rVV10, harmonic, with imaginary wavenumbers written as negative", "moving_atoms": "C8H21O7P", "zero_point_energy_less_the_reactants_eV": 0.05, "wavenumbers_per_cm": [3561, 3120, 3118, 3095, 3086, 3066, 3052, 3043, 3036, 3025, 3022, 3010, 3005, 2999, 2996, 2993, 2983, 2972, 2971, 2268, 2185, 1499, 1494, 1489, 1486, 1477, 1468, 1464, 1462, 1433, 1399, 1381, 1377, 1367, 1365, 1338, 1332, 1330, 1321, 1312, 1295, 1281, 1252, 1242, 1229, 1209, 1201, 1156, 1134, 1089, 1077, 1075, 1068, 1054, 1045, 1021, 1014, 1005, 999, 989, 986, 950, 947, 935, 921, 897, 895, 851, 819, 787, 775, 763, 745, 737, 720, 580, 515, 492, 477, 456, 436, 418, 417, 404, 375, 370, 356, 346, 331, 328, 307, 293, 287, 276, 239, 214, 208, 198, 187, 177, 171, 159, 149, 133, 128, 107, 105, 88, 80, 75, -23]}, "positions_Å": {"the saddle": "W69 4.84 4.91 12.64; W70 4.63 7.62 12.72; W74 7.34 6.03 12.61; W79 7.17 8.73 12.60; C145 6.67 5.10 25.99; C146 5.95 5.70 24.79; C147 6.38 5.11 23.45; C148 5.54 5.63 22.29; C149 5.92 5.11 20.91; C150 4.98 5.63 19.84; C151 5.35 5.26 18.40; C152 4.45 5.99 17.39; P153 5.08 6.07 15.70; O154 4.72 7.32 14.94; O155 6.61 5.91 15.90; O156 4.60 4.77 14.94; H157 6.49 4.03 26.07; H158 7.75 5.24 25.92; H159 6.33 5.56 26.92; H160 4.87 5.56 24.91; H161 6.12 6.78 24.77; H162 6.32 4.02 23.49; H163 7.44 5.34 23.27; H164 4.49 5.39 22.49; H165 5.60 6.73 22.28; H166 5.92 4.01 20.92; H167 6.95 5.41 20.68; H168 4.96 6.73 19.91; H169 3.95 5.30 20.05; H170 6.39 5.56 18.23; H171 5.31 4.18 18.26; H172 3.43 5.62 17.38; H173 4.40 7.04 17.69; H174 3.62 4.42 15.04; O325 7.45 7.67 14.47; H326 7.07 6.63 15.29; H327 8.37 7.86 14.72", "the surface after the step": "W69 4.83 4.94 12.58; W70 4.62 7.64 12.54; W74 7.28 6.04 12.66; W79 7.17 8.73 12.61; O325 7.30 7.45 14.41; H327 8.21 7.49 14.76"}}, {"sort": "the group's replacement by the co-reactant", "equation": "C₈H₁₈O₃P* + H₂O → OctPO₃H₂ + OH* (path 2 of 2)", "reacting_bonds": {"bonds_to_form": ["H326–O155"], "bonds_to_break": ["O325–H326"], "pairs_that_the_search_drew_together": ["O325–W74"], "bonds_free_to_break_or_stay": ["O154–W70", "O155–W74", "O156–W69"]}, "outcome": "One saddle was found on the path.", "values": [{"quantity": "barrier, from the bound molecule to the highest saddle"}, {"quantity": "energy of the highest saddle, from the reactants apart", "eV": {"r²SCAN+rVV10": 0.02, "optB88-vdW": 0.06, "rev-vdW-DF2": 0.11, "RPBE": 0.5}, "agreement": "The slab's 3 methods with dispersion agree on the sign, and span 0.09 eV."}, {"quantity": "reaction energy with all the products on the surface, from the reactants apart", "eV": {"r²SCAN+rVV10": -0.08, "optB88-vdW": -0.05, "rev-vdW-DF2": -0.01, "RPBE": 0.32}, "agreement": "The slab's 3 methods with dispersion agree on the sign, and span 0.07 eV, about a value near zero. RPBE, without dispersion, has the opposite sign to r²SCAN+rVV10."}, {"quantity": "reaction energy with the by-product in the gas, from the reactants apart", "eV": {"r²SCAN+rVV10": 2.32, "optB88-vdW": 2.57, "rev-vdW-DF2": 2.03, "RPBE": -1.44}, "agreement": "The slab's 3 methods with dispersion agree on the sign, and span 0.54 eV, or 23% of r²SCAN+rVV10's value. RPBE, without dispersion, has the opposite sign to r²SCAN+rVV10."}, {"quantity": "desorption energy of the by-product, which includes the surface's relaxation afterwards, with no barrier searched for"}], "states": [{"state": "the saddle", "is": "a saddle", "energy_eV": 0.02, "lengths_Å": {"H326–O155": 1.35, "O325–H326": 1.06, "O325–W74": 2.67, "O154–W70": 2.27, "O155–W74": 3.25, "O156–W69": 2.29}, "angles_deg": {"O325–H326–O155": 176, "W74–O155–H326": 56}, "imaginary_wavenumber_per_cm": 96, "bonded_neighbours_Å": {"W69": "O156 2.29, 10 W at 2.69 to 3.17", "W70": "O154 2.27, 10 W at 2.73 to 3.18", "W74": "10 W at 2.64 to 3.18", "O154": "P153 1.54, W70 2.27", "O155": "P153 1.51", "O156": "H174 1.03, P153 1.59, W69 2.29", "O325": "H327 0.97, H326 1.06, W79 2.17", "H326": "O325 1.06"}, "bader_charges_e": {"W69": 0.2, "W70": 0.26, "W74": 0.07, "O154": -1.51, "O155": -1.51, "O156": -1.48, "O325": -1.28, "H326": 0.66}, "work_function_eV": 2.38, "dipole_e_Å": 2.19, "other_bonds_since_the_reactants": "W79–O325 formed, and W65–O275 parted"}, {"state": "the path's end", "is": "a minimum", "energy_eV": -0.08, "lengths_Å": {"H326–O155": 1.07, "O325–H326": 1.34, "O325–W74": 2.23, "O154–W70": 2.32, "O155–W74": 3.45, "O156–W69": 2.33}, "bonded_neighbours_Å": {"W69": "O156 2.33, 10 W at 2.69 to 3.18", "W70": "O154 2.32, 10 W at 2.71 to 3.17", "W74": "O325 2.23, 10 W at 2.65 to 3.19", "O154": "P153 1.53, W70 2.32", "O155": "H326 1.07, P153 1.55", "O156": "H174 1.06, P153 1.57, W69 2.33", "O325": "H327 0.98, W79 2.19, W74 2.23", "H326": "O155 1.07"}, "bader_charges_e": {"W69": 0.18, "W70": 0.22, "W74": 0.2, "O154": -1.52, "O155": -1.49, "O156": -1.49, "O325": -1.27, "H326": 0.66}, "work_function_eV": 2.3, "dipole_e_Å": 2.26, "other_bonds_since_the_reactants": "W79–O325 formed, and W65–O275 parted"}, {"state": "the surface after the step", "is": "a minimum", "lengths_Å": {"O325–W74": 2.25}, "bonded_neighbours_Å": {"W69": "10 W at 2.65 to 3.16", "W70": "10 W at 2.61 to 3.15", "W74": "O325 2.25, 10 W at 2.67 to 3.25", "O325": "H327 0.97, W79 2.20, W74 2.25"}, "bader_charges_e": {"W69": -0.02, "W70": -0.04, "W74": 0.22, "O325": -1.26}, "work_function_eV": 2.39, "dipole_e_Å": 2.18, "other_bonds_since_the_reactants": "W79–O325 formed"}]}], "rates": {"about": "Rates are by transition-state theory, from each named method's energies on r²SCAN+rVV10's structures, with a value for each temperature. The spread is the range of the methods' logarithms. rev-vdW-DF2 and optB88-vdW are close kin, so their agreement shows little. Gases are ideal, with their translation, rigid rotation, symmetry number and spin. Calculated vibrations are r²SCAN+rVV10's harmonic ones, of the whole molecule and of the surface's light atoms that it engages. A small imaginary one counts as real, and any under 50 cm⁻¹ is raised to that. Estimated vibrations come from a rule of ours, which turns a gas's rigid motions into soft vibrations and is fitted to calculated ones, so their prefactors are only typical ones. On 919 calculated states, most of them outside that fit, it misses the free energy's thermal part by 12% on average (about 13-fold in a rate at 280 °C), and by far more with bulky ligands, so it's shifted to match a like calculated state where there is one. Every site is taken to cover 0.2 nm², to match the calculated one, to ignore its neighbours and to trap each molecule that strikes it while it's empty. Desorption follows from that by detailed balance. “At once” marks a constant over kT/h, about 10¹³ s⁻¹, where this theory fails and no spread is given. A reaction's rate is how fast an unreacted site is converted for good, if that were its only reaction. A layer's group that leaves as a molecule counts as lost only once it's in the gas. The rate includes the wait for a molecule, so it can't exceed the collisions, and methods that all reach that limit may still differ on the barrier. Tunnelling, other conformers and a weakly bound molecule's free gliding are left out, so the spread isn't the whole error. These are single steps on an ideal face, and not rates of growth.", "celsius": [150, 250, 350, 450], "gas_pressure_Pa": 10, "log10_collisions_with_a_site_per_second": [4.8, 4.7, 4.7, 4.7], "the_whole_molecule": {"vibrations": "calculated", "entropy_of_adsorption_J_per_mol_K_at_250_C_and_1_bar": -176, "desorption": {"log10_prefactor_per_second_at_250_C": 17.7, "log10_rate_constant_per_second": {"r²SCAN+rVV10": [11.1, 12.4, "at once", "at once"], "rev-vdW-DF2": ["at once", "at once", "at once", "at once"], "optB88-vdW": ["at once", "at once", "at once", "at once"]}}, "log10_share_of_sites_taken_if_it_did_not_react": {"r²SCAN+rVV10": [-6.4, -7.7, -8.5, -9.2], "rev-vdW-DF2": [-8.5, -9.4, -10.0, -10.4], "optB88-vdW": [-8.4, -9.3, -10.0, -10.4], "spread": [2.1, 1.7, 1.5, 1.2]}}, "reactions": [{"equation": "C₈H₁₈O₃P* + H₂O → OctPO₃H₂ + OH* (path 1 of 2)", "vibrations": "calculated", "over_its_transition_state_from_the_bound_molecule": {"log10_prefactor_per_second_at_250_C": 13.5, "log10_rate_constant_per_second": {"rev-vdW-DF2": [5.5, 7.0, 8.1, 8.8], "optB88-vdW": [5.9, 9.1]}}, "desorption_of_its_by_product": {"log10_prefactor_per_second_at_250_C": 24.1, "log10_rate_constant_per_second": {"r²SCAN+rVV10": [-1.4, 3.5, 6.8, 9.1], "rev-vdW-DF2": [2.6, 6.7, 9.5, 11.5], "optB88-vdW": [-3.1, 2.1, 5.6, 8.1], "spread": [5.7, 4.6, 3.9, 3.4]}}, "log10_chance_that_a_colliding_molecule_reacts_before_it_leaves": {"r²SCAN+rVV10": [-17.4, -12.8, -9.6, -7.3], "rev-vdW-DF2": [-14.3, -10.2, -7.5, -6.3], "optB88-vdW": [-19.6, -14.5, -11.0, -8.5], "spread": [5.3, 4.3, 3.5, 2.2]}, "log10_rate_per_site_per_second_if_it_were_the_only_reaction": {"r²SCAN+rVV10": [-12.7, -8.0, -4.9, -2.6], "rev-vdW-DF2": [-9.5, -5.5, -2.8, -1.6], "optB88-vdW": [-14.8, -9.8, -6.3, -3.9], "spread": [5.3, 4.3, 3.5, 2.3]}}, {"equation": "C₈H₁₈O₃P* + H₂O → OctPO₃H₂ + OH* (path 2 of 2)", "vibrations": "calculated and estimated", "over_its_transition_state_from_the_bound_molecule": {"log10_prefactor_per_second_at_250_C": 13.4, "log10_rate_constant_per_second": {"r²SCAN+rVV10": [7.6, 8.5, 9.2], "rev-vdW-DF2": [7.3, 8.5, 9.3, 9.9], "optB88-vdW": [7.9, 8.9, 9.6, 10.2]}}, "log10_rate_per_site_per_second_if_it_were_the_only_reaction": {"r²SCAN+rVV10": [-16.0, -10.7, -7.1], "rev-vdW-DF2": [-12.5, -7.9, -4.8, -2.5], "optB88-vdW": [-19.0, -13.1, -9.1, -6.3]}}]}, "notes_on_the_results": {"doubts": ["The layer is crowded, in that its weakest molecule gains 0.8 eV less than a lone one in r²SCAN+rVV10. Any one molecule's loss can relieve that, so a fast loss may only thin the layer."]}, "run_times": ["r²SCAN+rVV10 relaxation, with the learned potential PET-MAD choosing the steps, 11 runs (296 to 327 atoms): 204 to 1,233 s each on 32 vCPUs (AMD EPYC, Intel Xeon).", "r²SCAN+rVV10 single point, with a search for lower electronic states, 17 runs (296 to 327 atoms): 1,004 to 4,287 s each on 32 vCPUs (AMD EPYC, Intel Xeon).", "r²SCAN+rVV10 relaxation of a molecule in the DFT code, with the learned potential PET-MAD choosing the steps (3 atoms): 14 s on 8 vCPUs (AMD EPYC).", "r²SCAN+rVV10 single point of a molecule in the DFT code, with a search for lower electronic states (3 atoms): 15 s on 8 vCPUs (AMD EPYC).", "search for the step's paths with the learned potential PET-MAD and D3(BJ) (327 atoms): 15,249 s on 32 vCPUs (AMD EPYC).", "r²SCAN+rVV10 search for saddles and their ends in the DFT code, with the learned potential PET-MAD choosing the steps, 2 runs (327 atoms): 2,049 to 7,990 s each on 32 vCPUs (AMD EPYC, Intel Xeon).", "r²SCAN+rVV10 relaxation of a molecule in the DFT code, with the learned potential PET-MAD choosing the steps, 2 runs (31 atoms): 51 to 104 s each on 16 vCPUs (AMD EPYC, Intel Xeon).", "r²SCAN+rVV10 single point of a molecule in the DFT code, with a search for lower electronic states, 2 runs (31 atoms): 45 to 46 s each on 16 vCPUs (AMD EPYC).", "anneals by molecular dynamics, and relaxations with a learned potential, and not DFT, 2 runs (296 atoms): 67 to 80 s each on one shared H100.", "rev-vdW-DF2 single point of a molecule in the DFT code, with a search for lower electronic states (3 atoms): 9 s on 8 vCPUs (AMD EPYC).", "optB88-vdW single point of a molecule in the DFT code, with a search for lower electronic states (3 atoms): 16 s on 8 vCPUs (AMD EPYC).", "RPBE single point of a molecule in the DFT code, with a search for lower electronic states (3 atoms): 6 s on 8 vCPUs (AMD EPYC).", "rev-vdW-DF2 single point of a molecule in the DFT code, with a search for lower electronic states, 2 runs (31 atoms): 79 to 80 s each on 16 vCPUs (Intel Xeon).", "optB88-vdW single point of a molecule in the DFT code, with a search for lower electronic states, 2 runs (31 atoms): 81 to 177 s each on 16 vCPUs (Intel Xeon).", "RPBE single point of a molecule in the DFT code, with a search for lower electronic states, 2 runs (31 atoms): 50 to 61 s each on 16 vCPUs (Intel Xeon).", "rev-vdW-DF2 single point, with a search for lower electronic states, 2 runs (324 to 327 atoms): 534 to 736 s each on 32 vCPUs (AMD EPYC).", "optB88-vdW single point, with a search for lower electronic states, 2 runs (324 to 327 atoms): 536 to 607 s each on 32 vCPUs (AMD EPYC).", "RPBE single point, with a search for lower electronic states, 2 runs (324 to 327 atoms): 539 to 546 s each on 32 vCPUs (AMD EPYC).", "rev-vdW-DF2 single points on 4 structures in the DFT code, with a search for lower electronic states, 2 runs (327 atoms): 2,143 to 2,546 s each on 32 vCPUs (AMD EPYC).", "optB88-vdW single points on 4 structures in the DFT code, with a search for lower electronic states, 2 runs (327 atoms): 2,153 to 2,231 s each on 32 vCPUs (AMD EPYC).", "RPBE single points on 4 structures in the DFT code, with a search for lower electronic states, 2 runs (327 atoms): 1,711 to 1,952 s each on 32 vCPUs (AMD EPYC).", "r²SCAN+rVV10 force constants by finite differences in the DFT code, 21 runs (296 to 327 atoms): 887 to 8,142 s each on 32 vCPUs (AMD EPYC, Intel Xeon).", "r²SCAN+rVV10 force constants by finite differences in the DFT code (3 atoms): 57 s on 8 vCPUs (AMD EPYC).", "r²SCAN+rVV10 force constants by finite differences in the DFT code (31 atoms): 4,665 s on 16 vCPUs (Intel Xeon)."]}